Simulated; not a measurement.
{"material": "amorphous SiO₂/largely crystalline HfO₂ with an oxide layer of 50% Tm and 50% Y", "family": "dipole layers between amorphous silica and largely crystalline hafnia", "design": {"dopant": "Y", "codopant": "Tm", "share": 50}, "added_cations_1e14_per_cm2": {"Tm": 3.63, "Y": 3.63}, "method": "Learned potentials made this structure. NEP89 quenched the two films, and PET-MAD relaxed them, and then, with every mass set to 25 u, melted the middle of the stack at 5000 K, held it at 3200 K for 4.5 ps, cooled it to 1400 K in 9 ps and then to 100 K, and relaxed it. r²SCAN in our DFT code at 500 eV (PAW, Γ point, dipole correction) then relaxed it for up to 12 steps, towards 0.12 eV/Å. Atoms tagged 0 stayed where the potentials put them, and those tagged 2 moved as one body. The undoped stacks' and crystalline oxides' values were calculated beforehand in our DFT code, with the same PAW files. A threshold shift is the vacuum step of a blank, which is the same stack with a layer of HfO₂, less this stack's. The learned potential is poor for open 4f shells, so it melted Lu in place of Tm, and only the DFT relaxation tells the two apart. There Tm is trivalent, with its 4f electrons held in the core, so their levels are left out of the gap.", "check_against_measurements": "This method missed its check: for six elements, differences between mean shifts were 0.32 V off, where 0.25 was allowed and predicting no change gives 0.44. That supports a large change's direction, and not its size. The other quantities are unchecked. No measured shift was compared for Tm. Measured with Y alone, in other stacks: −0.14 V for 0.1 nm of its oxide, and −0.22 V for 0.7 nm (Zheng et al., IEEE Transactions on Electron Devices, 2022).", "limits": "There is no silicon channel, gate metal or fixed charge, and the layer was put at the interface by hand. The potentials have no explicit long-range electrostatics. PET-MAD's energies favour large dipoles more than r²SCAN's do, so it probably exaggerates differences between layers. The slab's free faces can set its gap. The melt's height is fixed by an assumed volume for each oxide, which the added thickness mostly repeats.", "note": "This is one small glass. Its step scatters from glass to glass by 0.6 to 1.2 V, depending on the layer, so only the mean of many is a prediction. A state's shares are as our DFT code divides it among the atoms, and another division would give other shares.", "caution": "Some of these results are doubtful; see the notes after them.", "zero_of_the_shifts": "The blank only adds HfO₂ to HfO₂, which should shift nothing, yet its vacuum step lies 0.26 ± 0.05 V from that of the stack with no layer, for an unknown cause. So the zero of these shifts is unsure by about that much, and those from the blank were mostly more negative than the measured ones.", "threshold_shift_of_all_cells_V": {"mean": -0.305, "standard_error": 0.077, "cells": 127, "mean_from_the_stack_with_no_layer": -0.043}, "r2SCAN": {"vacuum_step_hafnia_less_silica_eV": -1.375, "slab_gap_eV": 3.669, "highest_filled_state_shares": {"O": 0.94, "Si": 0.0, "Hf": 0.01, "Tm": 0.02, "Y": 0.03}, "lowest_empty_state_shares": {"O": 0.4, "Si": 0.0, "Hf": 0.59, "Tm": 0.0, "Y": 0.0}, "threshold_shift_V": -0.531, "largest_force_left_eV_per_angstrom": 0.673, "dopants": {"Tm": {"effective_coordination_number": 5.82, "oxygen_bond_angstrom": 2.258, "share_of_its_oxygens_on_Si": 0.43, "share_of_its_oxygens_on_Hf": 0.57}, "Y": {"effective_coordination_number": 5.16, "oxygen_bond_angstrom": 2.253, "share_of_its_oxygens_on_Si": 0.65, "share_of_its_oxygens_on_Hf": 0.29}}, "Si_O_Si_bridges": 39, "oxygens_on_one_Si": 18, "O_O_bonds": 0}, "structure_from_the_learned_potentials": {"cell_angstrom": [10.5, 10.5, 29.0], "elements": "O O O O O Si O Si O O O O Si O Si O Si O Si O O O O Si O Si Si Si O Si O O O Si O Si Si O Si Si O O Si O O Si O Si O O O O O O O Si Si O O O O Si O O O O O O Si O O Si O Hf O O O O Hf Hf O O Hf O O Hf O O Hf O Hf O O O O O Hf O Hf O O O O O O O Hf O O O Hf Hf Hf O O Hf O Hf Hf O O O Hf Hf Hf O O O O O O Hf Hf Hf O O Hf O O O O O O Hf O O Tm O O Y Y O O O O O Y Tm Y Tm O O Tm O", "tags": "00010111010101100110000000010110111000000010110111001100010111111011110112222121121122112121222212112222122121122112121222111122211211121111121211111111111111111111", "positions_angstrom": [[1.98, 3.914, 7.904], [7.871, 2.614, 8.022], [5.545, 5.747, 6.526], [3.038, 9.552, 10.483], [4.013, 0.08, 5.946], [8.11, 10.205, 13.906], [3.354, 5.042, 10.437], [1.895, 4.952, 11.19], [9.98, 6.447, 5.144], [8.415, 3.33, 16.269], [4.756, 4.007, 8.294], [1.525, 1.071, 10.457], [0.583, 4.335, 8.634], [7.026, 9.628, 9.902], [3.582, 0.446, 15.879], [0.914, 9.46, 8.883], [7.845, 2.907, 6.407], [6.562, 1.499, 11.226], [2.102, 10.406, 9.483], [8.814, 4.104, 5.886], [8.344, 1.584, 5.571], [6.611, 7.559, 8.203], [1.002, 4.284, 5.49], [5.262, 9.753, 6.562], [1.362, 9.98, 6.37], [8.335, 0.04, 6.094], [10.143, 5.045, 5.985], [6.958, 3.138, 11.403], [5.351, 8.254, 5.938], [5.212, 5.31, 14.606], [7.259, 3.297, 12.945], [2.798, 0.661, 8.197], [1.608, 5.769, 12.495], [7.636, 0.276, 10.862], [3.107, 1.576, 12.643], [9.176, 7.733, 5.783], [5.084, 4.227, 6.724], [10.095, 8.07, 7.079], [2.203, 3.553, 6.316], [0.196, 9.522, 7.435], [6.27, 3.27, 6.156], [4.989, 9.603, 8.149], [2.529, 2.066, 11.235], [9.394, 0.018, 7.349], [8.802, 0.994, 9.972], [4.4, 3.923, 9.877], [2.123, 1.965, 6.011], [4.14, 8.807, 11.423], [8.271, 3.452, 10.486], [5.744, 3.998, 10.772], [6.756, 10.362, 6.433], [8.835, 9.25, 5.165], [5.179, 9.775, 12.244], [2.013, 0.434, 16.388], [10.26, 2.956, 8.806], [2.582, 0.539, 6.598], [6.294, 7.138, 6.656], [4.138, 9.969, 14.715], [7.734, 7.048, 5.975], [4.22, 4.375, 13.769], [0.396, 2.792, 15.066], [7.024, 3.94, 16.826], [3.589, 7.874, 12.623], [1.701, 3.385, 11.735], [9.444, 0.213, 14.678], [10.331, 5.324, 7.587], [3.704, 2.485, 10.2], [0.801, 5.132, 10.002], [8.819, 2.474, 9.318], [5.036, 7.992, 10.31], [3.7, 4.014, 5.908], [5.925, 8.695, 9.161], [5.425, 2.502, 20.193], [1.867, 7.495, 22.328], [5.365, 0.812, 23.856], [0.117, 1.126, 22.029], [5.364, 3.619, 23.794], [3.971, 5.118, 18.005], [8.868, 2.245, 22.323], [5.368, 1.211, 18.523], [10.317, 8.027, 17.971], [1.865, 0.812, 23.851], [3.622, 3.897, 19.654], [7.2, 0.205, 18.231], [5.368, 8.872, 23.802], [5.368, 7.496, 22.332], [0.016, 7.918, 14.358], [8.909, 7.779, 20.144], [3.618, 10.161, 23.427], [1.973, 5.046, 19.696], [0.119, 10.163, 23.425], [3.833, 7.726, 18.229], [3.616, 1.127, 22.036], [8.867, 6.06, 23.853], [5.362, 6.059, 23.856], [7.121, 8.904, 21.851], [1.712, 1.366, 18.275], [0.117, 6.379, 22.034], [8.905, 1.205, 18.592], [7.098, 7.728, 18.246], [1.865, 6.059, 23.849], [3.616, 6.379, 22.033], [1.863, 3.619, 23.788], [7.116, 6.38, 22.04], [5.254, 10.21, 19.834], [3.61, 3.649, 21.838], [0.114, 4.908, 23.418], [5.419, 7.736, 20.232], [0.116, 8.899, 21.848], [0.132, 5.292, 17.955], [0.25, 4.051, 19.682], [3.613, 4.909, 23.42], [5.366, 2.245, 22.327], [7.077, 5.172, 17.939], [1.811, 7.862, 20.186], [7.118, 10.162, 23.432], [5.438, 5.07, 20.046], [1.866, 2.244, 22.32], [7.15, 9.134, 19.72], [1.87, 8.87, 23.797], [8.865, 3.621, 23.792], [0.112, 3.65, 21.835], [10.318, 4.506, 15.949], [5.388, 6.489, 18.576], [0.145, 9.07, 19.66], [8.935, 10.289, 20.01], [7.115, 3.653, 21.841], [7.117, 1.13, 22.042], [8.868, 8.871, 23.805], [8.859, 5.043, 19.784], [7.049, 0.905, 14.247], [7.115, 4.91, 23.425], [7.109, 3.937, 19.817], [3.565, 8.94, 19.76], [8.691, 2.482, 20.122], [8.872, 0.813, 23.853], [8.915, 6.556, 18.276], [1.782, 2.518, 20.137], [5.939, 4.307, 15.738], [8.917, 6.214, 16.285], [0.069, 2.627, 18.179], [3.625, 8.903, 21.846], [1.69, 5.188, 15.611], [8.868, 7.498, 22.333], [8.286, 10.225, 12.241], [6.412, 6.19, 13.908], [0.354, 9.256, 16.028], [7.513, 8.749, 14.295], [4.326, 6.558, 15.247], [2.074, 7.019, 14.187], [5.331, 8.22, 14.088], [9.45, 4.724, 14.166], [2.054, 10.286, 19.449], [3.558, 2.329, 18.287], [4.441, 0.089, 17.208], [3.88, 1.905, 15.207], [8.658, 6.734, 14.215], [5.072, 1.106, 13.395], [2.4, 3.277, 14.173], [8.791, 2.537, 14.259], [6.718, 2.782, 17.994], [1.97, 7.976, 16.197], [2.18, 6.352, 17.542], [10.467, 0.078, 18.026]]}, "structure_after_r2SCAN": {"cell_angstrom": [10.5, 10.5, 29.0], "elements": "O O O O O Si O Si O O O O Si O Si O Si O Si O O O O Si O Si Si Si O Si O O O Si O Si Si O Si Si O O Si O O Si O Si O O O O O O O Si Si O O O O Si O O O O O O Si O O Si O Hf O O O O Hf Hf O O Hf O O Hf O O Hf O Hf O O O O O Hf O Hf O O O O O O O Hf O O O Hf Hf Hf O O Hf O Hf Hf O O O Hf Hf Hf O O O O O O Hf Hf Hf O O Hf O O O O O O Hf O O Tm O O Y Y O O O O O Y Tm Y Tm O O Tm O", "tags": "00010111010101100110000000010110111000000010110111001100010111111011110112222121121122112121222212112222122121122112121222111122211211121111121211111111111111111111", "positions_angstrom": [[1.98, 3.914, 7.904], [7.871, 2.614, 8.022], [5.545, 5.747, 6.526], [3.063, 9.575, 10.484], [4.013, 0.08, 5.946], [8.197, 10.195, 13.724], [3.324, 5.099, 10.392], [1.866, 5.011, 11.147], [9.98, 6.447, 5.144], [8.388, 3.258, 15.996], [4.756, 4.007, 8.294], [1.565, 1.099, 10.514], [0.583, 4.335, 8.634], [7.118, 9.575, 9.775], [3.531, 0.46, 15.723], [0.914, 9.46, 8.883], [7.845, 2.907, 6.407], [6.494, 1.488, 10.83], [2.101, 10.426, 9.499], [8.814, 4.104, 5.886], [8.344, 1.584, 5.571], [6.611, 7.559, 8.203], [1.002, 4.284, 5.49], [5.262, 9.753, 6.562], [1.362, 9.98, 6.37], [8.335, 0.04, 6.094], [10.143, 5.045, 5.985], [6.864, 3.071, 11.25], [5.351, 8.254, 5.938], [5.296, 5.49, 14.417], [6.907, 2.942, 12.854], [2.798, 0.661, 8.197], [1.442, 6.009, 12.263], [7.631, 0.297, 10.666], [3.203, 1.68, 12.687], [9.176, 7.733, 5.783], [5.084, 4.227, 6.724], [10.095, 8.07, 7.079], [2.203, 3.553, 6.316], [0.196, 9.522, 7.435], [6.27, 3.27, 6.156], [4.989, 9.603, 8.149], [2.557, 2.125, 11.285], [9.394, 0.018, 7.349], [8.872, 0.988, 9.88], [4.364, 3.974, 9.852], [2.123, 1.965, 6.011], [4.204, 8.879, 11.417], [8.292, 3.427, 10.534], [5.738, 4.078, 10.706], [6.756, 10.362, 6.433], [8.835, 9.25, 5.165], [5.252, 9.886, 12.174], [1.921, 0.636, 15.893], [10.26, 2.956, 8.806], [2.582, 0.539, 6.598], [6.294, 7.138, 6.656], [4.292, 10.002, 14.694], [7.734, 7.048, 5.975], [3.942, 4.895, 13.757], [0.422, 2.867, 14.804], [7.004, 4.015, 16.392], [3.722, 7.945, 12.641], [1.754, 3.472, 11.793], [9.585, 0.293, 14.297], [10.331, 5.324, 7.587], [3.694, 2.539, 10.213], [0.746, 5.116, 9.991], [8.829, 2.49, 9.304], [5.077, 8.026, 10.321], [3.7, 4.014, 5.908], [5.93, 8.692, 9.133], [5.205, 2.791, 19.687], [1.674, 7.771, 21.786], [5.172, 1.088, 23.314], [-0.076, 1.402, 21.488], [5.171, 3.895, 23.252], [3.631, 5.382, 17.525], [8.675, 2.521, 21.781], [5.163, 1.478, 18.121], [10.203, 8.227, 17.459], [1.672, 1.089, 23.309], [3.421, 4.184, 19.136], [6.944, 0.435, 17.694], [5.175, 9.148, 23.26], [5.175, 7.772, 21.791], [0.046, 7.928, 14.004], [8.712, 8.054, 19.601], [3.425, 10.437, 22.886], [1.74, 5.277, 19.331], [-0.074, 10.439, 22.884], [3.621, 7.974, 17.786], [3.423, 1.403, 21.494], [8.674, 6.336, 23.311], [5.169, 6.335, 23.314], [6.928, 9.18, 21.309], [1.519, 1.604, 17.81], [-0.076, 6.655, 21.492], [8.667, 1.475, 18.015], [6.936, 7.963, 17.66], [1.672, 6.335, 23.307], [3.423, 6.656, 21.491], [1.67, 3.896, 23.247], [6.923, 6.656, 21.499], [5.149, 10.55, 19.507], [3.417, 3.925, 21.297], [-0.079, 5.184, 22.876], [5.268, 8.024, 19.646], [-0.077, 9.176, 21.306], [-0.087, 5.54, 17.593], [0.018, 4.272, 19.217], [3.42, 5.185, 22.878], [5.172, 2.521, 21.785], [6.976, 5.344, 17.359], [1.635, 8.113, 19.587], [6.925, 10.438, 22.89], [5.257, 5.362, 19.403], [1.672, 2.52, 21.778], [6.944, 9.358, 19.176], [1.677, 9.146, 23.255], [8.672, 3.897, 23.25], [-0.081, 3.926, 21.293], [10.251, 4.572, 15.688], [5.145, 6.752, 17.843], [-0.054, 9.358, 19.141], [8.718, 10.57, 19.441], [6.922, 3.93, 21.299], [6.924, 1.406, 21.5], [8.675, 9.148, 23.263], [8.623, 5.347, 19.331], [7.114, 0.761, 14.31], [6.922, 5.186, 22.883], [6.912, 4.252, 19.306], [3.437, 9.328, 19.176], [8.569, 2.767, 19.561], [8.678, 1.089, 23.311], [8.711, 6.792, 17.767], [1.558, 2.749, 19.624], [5.988, 4.205, 15.199], [8.857, 6.257, 15.794], [-0.05, 2.946, 17.615], [3.432, 9.179, 21.304], [1.573, 5.301, 15.408], [8.675, 7.775, 21.792], [8.228, 10.346, 12.089], [6.403, 6.279, 13.519], [0.337, 9.386, 15.58], [7.718, 8.707, 14.09], [4.88, 6.713, 15.498], [2.122, 7.026, 13.988], [5.52, 8.349, 14.034], [9.333, 4.611, 13.833], [1.756, 10.567, 19.06], [3.354, 2.595, 17.803], [3.945, 0.083, 17.279], [4.137, 1.919, 15.23], [8.786, 6.71, 13.686], [5.264, 1.238, 13.339], [2.501, 3.301, 14.272], [8.861, 2.505, 13.963], [6.573, 2.971, 17.593], [1.978, 8.158, 15.831], [1.851, 6.713, 17.414], [10.266, 0.358, 17.482]]}, "notes_on_the_results": {"known_limit": "Where our DFT code holds a lanthanide's 4f shell in the core, it uses pslibrary's PAW files with an added f projector. That projector was set by agreement with VASP, so a repeat in VASP isn't wholly independent. "}, "run_times": ["melt and quench of 2 cells with the learned potential PET-MAD, 64 runs (164 atoms): 2,358 to 5,002 s each on 4 vCPUs (AMD EPYC, Intel Xeon).", "r²SCAN relaxation in our DFT code, 128 runs (164 atoms): 153 to 1,364 s each on 16 vCPUs (AMD EPYC, Intel Xeon).", "HSE06 single point in our DFT code, 4 runs (164 atoms): 832 to 1,126 s each on 16 vCPUs (AMD EPYC, Intel Xeon)."]}